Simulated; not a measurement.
{"formula": "V6IrGe", "space_group": "Pm-3", "property": "electric field gradients and quadrupole couplings", "method": {"name": "r²SCAN", "program": "dft", "known_error": "In our tests on 74 crystals, 83 quadrupole couplings of various elements lay typically 10% from the measured ones, and within 25% four times in five, though small ones can be far off."}, "notes": ["The gradients are for atoms at rest. Vzz is the tensor's principal value of largest size. A coupling is the size of eQVzz/h, for the isotope's tabulated quadrupole moment Q (Stone, IAEA, INDC(NDS)-0833, 2021).", "Spin–orbit coupling is left out, which can move the gradients at and beside Ir. In our tests it moved some heavy elements' by next to nothing, and Bi's in Bi₂Se₃ by over half."], "caution": "Some of these results are doubtful; see the notes after them.", "structure": {"cell": {"a": 4.748}, "sites": [["V", "6f", 0.2472, 0, 0.5], ["Ir", "1a", 0, 0, 0], ["Ge", "1b", 0.5, 0.5, 0.5]], "relaxed_in": "r²SCAN", "starting_structure": "a calculated one, made by putting other elements into a structure from the Materials Project or the Crystallography Open Database and relaxing it with the learned potential PET-OMat"}, "values": {"sites": {"V": {"Vzz_1e21_V_per_m2": -2.93, "asymmetry": 0.89, "Vzz_axis": "along ⟨100⟩", "isotope": "51V", "quadrupole_coupling_size_MHz": 3.69, "highest_NQR_line_MHz": 0.723}, "Ir": {"Vzz_1e21_V_per_m2": 0.0}, "Ge": {"Vzz_1e21_V_per_m2": 0.0}}}, "ground_state": {"method": "r²SCAN", "program": "dft", "energy_above_hull_meV_per_atom": 22, "magnetic_order": "none"}, "notes_on_the_results": {"notes": ["By Löwdin's projections, V's d orbitals hold 4.02 electrons, and dxy + dx²−y² − (dxz + dyz)/2 − dz² is +0.14, with z along the axis of Vzz. These counts move charge from anions to cations, so they compare only between sites with like neighbours, and to about 0.03 electron. A positive imbalance makes Vzz more positive, but uneven p orbitals, which aren't counted, often outweigh it.", "Where the asymmetry is near 1, Vzz's sign and axis say little."]}, "run_times": {"this_property": ["r²SCAN single point with electric field gradients (8 atoms, 3,456 k-points): 9 s on 16 vCPUs (AMD EPYC).", "r²SCAN single point with electric field gradients (8 atoms, 2,000 k-points): 20 s on 4 vCPUs (AMD EPYC).", "r²SCAN single point (8 atoms, 864 k-points): 12 s on 4 vCPUs (AMD EPYC).", "Together these used 4.5 vCPU-minutes."]}}